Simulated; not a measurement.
{"material": "amorphous Ge₂₈S₄₃Te₂₂Se₇", "nominal_atomic_percent": {"Ge": 28.0, "S": 43.0, "Se": 7.0, "Te": 22.0}, "how_its_cells_were_made": "A learned potential (a NEP) cooled 6 melts of about 100 atoms (starting temperature 1200 K) at 0.7 K/ps, under 0.3 GPa, and another, PET-MAD, annealed them. VASP, in r²SCAN+rVV10 without spin, then relaxed each glass's atoms and volume at 0 K. The melts were cooled under a load, which was chosen to bring six trial glasses near their measured densities. So fast a quench leaves more disorder than a real glass has, and the composition may really crystallise or unmix.", "cells": 6, "density": {"method": "The volume that VASP's r²SCAN+rVV10 gave after the learned potential's quench.", "known_error": "It was about 4% under the measured density in 32 chalcogenide glasses and films.", "g_per_cm3": 3.73}, "thermal_conductivity": {"method": "Calculated by the harmonic theory of Allen and Feldman, in r²SCAN+rVV10 without spin, by our plane-wave PAW DFT code. That relaxed each cell's atoms again at its volume, to 0.003 eV/Å, and found its force constants by perturbation theory, at 300 eV and Γ. They were interpolated to 4×4×4 wavevectors, with the long-ranged forces of the Born charges. A mode's diffusivity sums its couplings to the others by the heat flux, and we gave that sum's delta function a Gaussian's standard deviation of 0.49 to 0.51 meV, which is four spacings of the lower half of the modes. The modes have Bose–Einstein statistics, and the structure is frozen at every temperature. Anharmonicity, the long free paths of sound waves, any electrons' heat and a film's interfaces are left out.", "known_error": "It usually reads low, and it failed its check on changes. For about 35 chalcogenide glasses and films at room temperature, it gave a median of about 0.75 of the measured value, and 0.6 to 1.15 for eight in ten. Most bulk selenides read about 0.7, as did Ge₂Sb₂Te₅, the best-measured film, while one laboratory's films and two Te-rich glasses mostly read high. It followed the changes among bulk Ge–Ga–Se glasses, but among like tellurides it did worse than assuming none. Other temperatures are unchecked, and many such glasses soften or crystallise below 600 K.", "numerical_tests": "In tests on about ten chalcogenide cells, another k-point moved the value at 300 K by up to 4%, and the recommended 500 eV by about 1% at most. Leaving out the Born charges' forces lowered it by 2 to 6%. VASP's force constants, with our own sum, gave 7% more in one cell. Twice the atoms moved GeSe₂'s by −1 ± 3%.", "at_300_k_w_per_m_k": 0.15, "its_standard_error_over_the_cells": 0.004, "by_cell_at_300_k_w_per_m_k": {"1": 0.149, "2": 0.155, "3": 0.138, "4": 0.157, "5": 0.137, "6": 0.163}, "thermal_diffusivity_at_300_k_mm2_per_s": 0.12, "by_temperature_w_per_m_k": {"100 K": 0.127, "150 K": 0.138, "200 K": 0.144, "250 K": 0.148, "300 K": 0.15, "400 K": 0.152, "500 K": 0.153, "600 K": 0.154}}, "minimum_thermal_conductivity": {"method": "Cahill and Pohl's formula, for comparison, with the speeds of sound from Voigt's averages of VASP's r²SCAN+rVV10 elastic constants. For those a learned potential proposed how the ions follow a strain.", "known_error": "It reads high. For about 35 chalcogenides, the value at 300 K was a median 1.3 times the measured one, and 1.1 to 2.1 for eight in ten. Such cells' Young's moduli average about 14% under the measured ones, so the speeds are probably a little low.", "longitudinal_and_transverse_speeds_km_per_s": [2.4, 1.33], "at_300_k_w_per_m_k": 0.29, "at_high_temperature_w_per_m_k": 0.29}, "thermodynamics": {"method": "Our harmonic sums over the same r²SCAN+rVV10 modes of our DFT code, at constant volume.", "known_error": "They weren't checked against measurements. They leave out anharmonicity, expansion, the glass transition and the configurational entropy.", "heat_capacity_j_per_g_k": {"100 K": 0.219, "150 K": 0.273, "200 K": 0.305, "250 K": 0.324, "300 K": 0.336, "400 K": 0.349, "500 K": 0.356, "600 K": 0.359}, "vibrational_entropy_at_300_k_j_per_k_and_mole_of_atoms": 36.1, "zero_point_energy_mev_per_atom": 35.1}, "vibrations": {"method": "Our sums over the same harmonic r²SCAN+rVV10 modes and Allen–Feldman diffusivities of our DFT code, with the cells pooled. A participation ratio is 1 where all atoms share a mode's energy equally.", "known_error": "They weren't checked against measurements. In four cells of various glasses, VASP's wavenumbers agreed within about 5 cm⁻¹ (root mean square). So small a cell describes the lowest band poorly, and overstates a localised mode's participation ratio.", "columns": ["per cent of the modes", "their mean diffusivity in mm²/s", "per cent of the conductivity at 300 K", "their mean participation ratio at Γ", "per cent of the infrared intensity at Γ, by the Born charges of every cell"], "by_wavenumber_per_cm": {"0 to 50": [13.2, 0.313, 37.8, 0.29, 0.6], "50 to 100": [19.8, 0.179, 32.2, 0.39, 2.5], "100 to 150": [16.5, 0.101, 14.9, 0.32, 5.0], "150 to 200": [12.9, 0.052, 5.8, 0.21, 6.0], "200 to 250": [5.8, 0.015, 0.7, 0.08, 4.8], "250 to 300": [4.0, 0.012, 0.4, 0.06, 6.4], "300 to 350": [8.0, 0.027, 1.6, 0.1, 24.3], "350 to 400": [13.4, 0.056, 5.3, 0.18, 38.9], "400 to 450": [6.2, 0.031, 1.3, 0.12, 11.4], "450 to 500": [0.1, 0.005, 0.0, 0.04, 0.2]}}, "dielectric_response": {"method": "Perturbation theory in r²SCAN+rVV10 by our DFT code, on one shifted k-point, with the ions' part from the harmonic modes at Γ. One soft mode can dominate that part in a cell, so these are medians over every cell.", "known_error": "These weren't checked against measurements, and defect levels in a quenched cell's gap can inflate them. In 99 chalcogenide cells the electronic constant was a median 6% above that of a method in VASP, and the static one 9%. In cells 1, 3 and 5, the program warned that the k-points may be too few for this response.", "electronic_dielectric_constant": 6.51, "static_dielectric_constant": 9.61, "mean_born_charges_e": {"Ge": 2.56, "S": -1.52, "Se": -1.11, "Te": 0.04}}, "run_times": ["r²SCAN+rVV10 relaxation, perturbation theory with a field and Allen–Feldman sums in our DFT code, 6 runs (100 atoms): 716 to 822 s each on 16 vCPUs (AMD EPYC)."]}